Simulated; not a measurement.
{"material": "amorphous In₃₁Zn₂₇Sn₂₃Si₁₉ oxide", "family": "amorphous oxide semiconductors", "design": {"base": "Sn", "second": "Si", "second_percent": 19, "third": "Zn", "third_percent": 27, "fourth": "In", "fourth_percent": 31}, "nominal_atomic_percent": {"In": 12.04, "O": 61.17, "Si": 7.38, "Sn": 8.93, "Zn": 10.49}, "method": "One cell of this glass, which learned potentials quenched from the melt and DFT then relaxed. One cell's values scatter about the glass's. Springs kept the hot anions from pairing. So fast a quench leaves more disorder than a real glass has, and the composition may really crystallise or unmix. VASP then calculated the cells in r²SCAN+rVV10 at one k-point, without spin. A cell counts as relaxed if no force is over 0.15 eV/Å. A learned potential proposes how the ions follow a strain or a field, and directions in which it slides are pinned. That can leave one cell's modulus a fifth too high. The moduli are Voigt's averages, an upper bound. Neighbours are counted within 1.32 times the cation's usual distance to its three nearest anions, and their means are over the cations. The mean bond length averages each kind of bond's median. The formation energy is from the elements' crystals and molecules, whose runs had their own cutoff and k-meshes, with no correction. The electrons' responses are plain r²SCAN's. ε∞ is from our DFT code, by perturbation theory on a 3×3×3 mesh, with the cells as VASP had relaxed them. The ions' part of κ is VASP's, with Born charges from a finite field at one k-point. The spectrum is VASP's, of independent electrons on a 3×3×3 mesh, with the empty bands raised by HSE06's shift. Tauc's line is fitted where α is 30,000 to 200,000 per cm, and no gap is given where it ends well below the cells' lowest transitions. The index is at 633 nm, from our DFT code's ε∞, with that spectrum's dispersion.", "check_against_measurements": {"summary": "Against measurements on dense films and bulk glasses of oxides and oxynitrides, this method's mean error, and its root-mean-square error in a change, were: density 1% low and 5% (45 cases); Young's modulus 18% low and 21% (29 cases); index 1% high and 3% (34 cases); dielectric constant κ 3% low and 37% (76 cases); Tauc gap 13% low and 23% (31 cases, and 1 with no value). Over amorphous materials of all sorts, they were 1% high and 2% for 50 bond lengths, and 1% high and 13% for 53 coordination numbers. No formation energy or thermal conductivity was compared. Those cases had ε∞ from VASP's finite field at one k-point, so the index and κ with our DFT code's ε∞ haven't been compared with measurements.", "properties": {"density": {"bar": "met", "least_change_taken_as_resolved": "12%"}, "Young's modulus": {"bar": "missed, with an error in a change of 21% (23% among films), against a bar of 11% and 64% for predicting no change", "least_change_taken_as_resolved": "26%"}, "refractive index": {"bar": "missed, with an error in a change of 4.1% among films, against a bar of 3.5% and 19% for predicting no change", "least_change_taken_as_resolved": "7%"}, "dielectric constant κ": {"bar": "missed, with an error in a change of 37% (45% among films), against a bar of 15% and 90% for predicting no change", "least_change_taken_as_resolved": "57%"}, "mean bond length": {"bar": "missed, with an error in a change of 2.7% among films, against a bar of 2% and 22% for predicting no change", "least_change_taken_as_resolved": "4%"}, "mean coordination number": {"bar": "missed, with an error in a change of 13% (15% among films), against a bar of 10% and 69% for predicting no change", "least_change_taken_as_resolved": "17%"}}}, "atoms_in_the_cell": {"In": 12, "O": 60, "Si": 7, "Sn": 9, "Zn": 10}, "density_g_per_cm3": 5.68, "youngs_modulus_gpa": 101.583, "mean_coordination": 5.0, "mean_bond_length_angstrom": 2.015, "formation_energy_ev_per_atom": -1.974, "static_dielectric_constant": 11.857, "refractive_index": 1.99, "bulk_modulus_gpa": 85.047, "shear_modulus_gpa": 39.043, "electronic_dielectric_constant": 3.805, "hse06_gap_between_levels_at_gamma_ev": 2.328, "failures": [], "structure_from_the_learned_potential": {"cubic_cell_side_angstrom": 10.786, "positions_angstrom": {"In": [[1.086, 8.23, 2.112], [0.373, 10.682, 6.928], [1.725, 1.238, 0.801], [3.982, 9.169, 10.773], [1.874, 8.188, 5.893], [7.535, 0.491, 6.194], [7.149, 4.485, 5.394], [4.359, 1.98, 5.288], [10.335, 3.302, 3.381], [9.12, 0.297, 1.476], [9.175, 8.205, 7.62], [6.404, 2.853, 8.18]], "O": [[3.646, 1.766, 1.337], [0.019, 1.677, 7.824], [8.065, 7.106, 0.999], [8.011, 1.316, 10.779], [5.475, 0.866, 6.705], [1.951, 10.133, 10.396], [5.136, 3.913, 1.376], [7.85, 2.338, 5.265], [7.12, 8.33, 7.429], [8.824, 4.866, 3.74], [5.0, 8.32, 3.918], [2.832, 1.525, 6.907], [6.985, 9.792, 4.846], [0.764, 2.95, 1.631], [3.692, 3.391, 3.926], [8.852, 5.242, 6.392], [8.036, 7.336, 4.747], [0.592, 4.494, 6.997], [10.691, 7.41, 6.269], [4.528, 8.546, 6.677], [10.553, 0.643, 10.634], [7.657, 0.862, 8.26], [2.486, 6.177, 5.991], [5.453, 1.96, 9.761], [8.368, 3.44, 8.816], [2.476, 8.385, 3.882], [10.484, 9.561, 8.73], [9.617, 0.046, 3.561], [9.354, 6.587, 8.95], [2.874, 7.815, 1.139], [5.664, 8.129, 1.148], [0.63, 5.063, 4.023], [1.052, 10.68, 2.374], [2.952, 4.332, 7.71], [10.489, 8.929, 0.53], [9.368, 4.653, 0.724], [4.888, 10.078, 9.009], [0.549, 6.45, 0.883], [4.255, 7.467, 9.578], [7.466, 9.289, 10.35], [5.508, 1.331, 3.267], [7.929, 9.446, 2.151], [8.749, 2.287, 2.308], [2.117, 9.58, 7.404], [0.898, 10.105, 5.017], [6.287, 4.139, 3.531], [3.996, 5.633, 3.099], [5.834, 6.076, 6.06], [2.542, 2.257, 9.826], [5.537, 3.504, 6.418], [0.264, 3.834, 9.424], [5.282, 4.465, 9.143], [3.776, 10.22, 2.494], [10.266, 7.836, 3.473], [5.499, 10.762, 0.835], [2.691, 4.773, 0.143], [9.257, 9.9, 6.214], [1.584, 6.521, 8.553], [3.712, 10.559, 5.038], [0.616, 1.836, 4.325]], "Si": [[4.684, 0.724, 2.019], [1.861, 5.52, 7.36], [0.345, 9.909, 10.179], [4.773, 4.207, 2.928], [0.465, 0.321, 3.839], [7.209, 8.497, 0.98], [3.779, 9.407, 3.904]], "Sn": [[1.696, 2.752, 8.094], [4.163, 3.396, 10.502], [3.924, 10.44, 7.176], [9.921, 6.217, 4.836], [0.698, 4.536, 0.469], [6.175, 7.997, 5.593], [6.501, 0.243, 9.871], [9.692, 4.791, 8.175], [8.751, 9.113, 4.116]], "Zn": [[4.439, 7.221, 2.256], [2.704, 6.57, 10.18], [2.524, 5.085, 4.293], [8.381, 3.117, 0.465], [9.748, 7.094, 10.76], [4.778, 5.146, 7.387], [5.565, 8.019, 8.448], [7.192, 2.261, 3.434], [8.351, 5.625, 2.092], [9.318, 1.6, 9.105]]}}, "structure_relaxed_by_dft": {"cubic_cell_side_angstrom": 10.756, "positions_angstrom": {"In": [[1.086, 8.215, 2.118], [0.356, 10.653, 6.901], [1.723, 1.243, 0.804], [3.959, 9.148, 10.729], [1.915, 8.156, 5.913], [7.525, 0.499, 6.167], [7.142, 4.482, 5.381], [4.355, 1.971, 5.27], [10.298, 3.28, 3.405], [9.097, 0.307, 1.467], [9.141, 8.176, 7.596], [6.403, 2.867, 8.159]], "O": [[3.644, 1.772, 1.337], [0.011, 1.677, 7.796], [8.031, 7.08, 1.007], [7.972, 1.313, 10.756], [5.472, 0.848, 6.678], [1.947, 10.103, 10.366], [5.162, 3.886, 1.354], [7.872, 2.346, 5.249], [7.085, 8.305, 7.402], [8.798, 4.847, 3.753], [4.996, 8.294, 3.885], [2.832, 1.535, 6.884], [6.954, 9.773, 4.822], [0.768, 2.939, 1.661], [3.69, 3.375, 3.905], [8.833, 5.244, 6.397], [8.002, 7.309, 4.729], [0.593, 4.459, 6.974], [10.679, 7.389, 6.26], [4.476, 8.516, 6.633], [10.528, 0.656, 10.6], [7.645, 0.861, 8.229], [2.499, 6.142, 5.98], [5.423, 1.946, 9.708], [8.348, 3.44, 8.828], [2.469, 8.343, 3.875], [10.436, 9.54, 8.705], [9.598, 0.045, 3.546], [9.309, 6.577, 8.938], [2.862, 7.801, 1.132], [5.636, 8.117, 1.113], [0.633, 5.047, 4.013], [1.068, 10.65, 2.377], [2.942, 4.327, 7.728], [10.444, 8.92, 0.543], [9.337, 4.649, 0.739], [4.877, 10.042, 8.972], [0.569, 6.443, 0.874], [4.203, 7.441, 9.521], [7.462, 9.261, 10.302], [5.501, 1.327, 3.263], [7.899, 9.425, 2.14], [8.736, 2.287, 2.297], [2.104, 9.573, 7.411], [0.898, 10.047, 5.008], [6.283, 4.133, 3.517], [3.988, 5.608, 3.064], [5.808, 6.061, 6.026], [2.538, 2.231, 9.792], [5.524, 3.491, 6.391], [0.27, 3.824, 9.411], [5.271, 4.465, 9.122], [3.765, 10.187, 2.471], [10.228, 7.808, 3.459], [5.497, 10.734, 0.823], [2.68, 4.738, 0.155], [9.222, 9.863, 6.186], [1.542, 6.509, 8.528], [3.695, 10.533, 5.013], [0.616, 1.822, 4.358]], "Si": [[4.68, 0.72, 2.009], [1.847, 5.5, 7.344], [0.338, 9.884, 10.15], [4.774, 4.186, 2.902], [0.475, 0.312, 3.843], [7.188, 8.477, 0.964], [3.766, 9.374, 3.882]], "Sn": [[1.686, 2.743, 8.073], [4.155, 3.383, 10.465], [3.908, 10.419, 7.156], [9.904, 6.206, 4.826], [0.687, 4.518, 0.494], [6.146, 7.979, 5.568], [6.486, 0.241, 9.825], [9.674, 4.786, 8.17], [8.719, 9.087, 4.097]], "Zn": [[4.429, 7.194, 2.226], [2.663, 6.547, 10.17], [2.529, 5.069, 4.273], [8.325, 3.125, 0.449], [9.715, 7.076, 10.743], [4.758, 5.141, 7.359], [5.538, 7.976, 8.42], [7.183, 2.254, 3.416], [8.304, 5.607, 2.108], [9.297, 1.594, 9.091]]}}, "run_times": ["r²SCAN response to a field in our DFT code, 4 runs (98 to 103 atoms): 26 to 41 s each on one H100."]}